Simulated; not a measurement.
{"formula": "Zr2Bi", "space_group": "I4/mmm", "property": "relaxed structure and formation energy", "method": {"name": "r²SCAN", "program": "dft", "known_error": "On compounds other than oxides and halides in our tests, it missed measured formation enthalpies by 0.06 eV per atom and volumes by 1.6% on average. Its competing phases and elements may have used any of our builds. Put on one zero, their energies agreed within 0.13 meV per atom in nine of ten, but about one magnetic run in fifty ended in another state."}, "notes": ["A learned potential took the relaxation's first steps, and DFT finished it. No distortion of lower symmetry was looked for, except any that an order of spins or orbitals brings, so the crystal may be unstable against one.", "The values with spin–orbit coupling rest on a further run, with no atom moved. All the others leave it out. In our tests on four compounds of Pb, formation energies lay 0.12 eV per atom below measured enthalpies on average without the coupling, and 0.03 below with it.", "The hull is built from a list of measured and predicted phases of these elements, in the same method. Most of those were relaxed by a learned potential and then loosely by DFT, which in a few left the potential's cell as it was.", "In our tests the cohesive energies of 22 transition metals missed by 0.4 eV per atom on average, and a compound carries its elements' errors in proportion.", "Without spin–orbit coupling, which lowers free atoms of Tl, Pb, Bi and Po, the cohesive energy is too high.", "The states at the Fermi level are averaged over about 0.1 eV.", "A label such as Zr1 counts that element's sites, in the structure's order.", "The formation energy is relative to ω-Zr (lower in r²SCAN than its usual form) and rhombohedral Bi."], "caution": "Some of these results are doubtful; see the notes after them.", "values": {"formation_energy_eV_per_atom": -0.417, "energy_above_hull_meV_per_atom": 0, "cohesive_energy_eV_per_atom": 4.97, "band_gap_eV": 0.0, "states_at_fermi_level_per_eV_per_atom": 0.64, "unenhanced_sommerfeld_coefficient_mJ_per_K2_per_mol_of_atoms": 1.51, "density_g_per_cm3": 9.09, "volume_Å3_per_atom": 23.85, "magnetic_order": "none", "formation_energy_with_spin_orbit_eV_per_atom": -0.382, "band_gap_with_spin_orbit_eV": 0.0, "states_at_fermi_level_with_spin_orbit_per_eV_per_atom": 0.62, "dimensions_of_bonding": 3, "is_polar": false, "nearest_neighbours_Å": {"Zr–Zr": 2.97, "Zr–Bi": 3.0}, "neighbours": {"Zr1": "8 Zr (4 at 2.97 and 4 at 3.55 Å) and 4 Bi at 3.08 Å [distorted cuboctahedron]", "Zr2": "5 Bi (1 at 3.00 and 4 at 3.03 Å) and 4 Zr at 3.55 Å", "Bi": "9 Zr (1 at 3.00, 4 at 3.03 and 4 at 3.08 Å)"}, "lowest_mixture_of_other_formulas": [{"formula": "Zr5Bi3", "space_group": "Pnma", "share_of_atoms": 0.667, "formation_energy_eV_per_atom": -0.436, "structure_is_by_analogy": true}, {"formula": "Zr3Bi", "space_group": "I-4", "share_of_atoms": 0.333, "formation_energy_eV_per_atom": -0.324, "structure_is_from": "the Materials Project"}], "energy_above_that_mixture_meV_per_atom": -18}, "structure": {"cell": {"a": 4.198, "c": 16.24}, "sites": [["Zr", "4c", 0, 0.5, 0], ["Zr", "4e", 0, 0, 0.1761], ["Bi", "4e", 0, 0, 0.3608]], "relaxed_in": "r²SCAN", "before_relaxation": {"source": "a calculated one from the Open Quantum Materials Database", "space_group": "I4/mmm", "cell": {"a": 4.211, "c": 16.228}, "sites": [["Zr", "4c", 0, 0.5, 0], ["Zr", "4e", 0, 0, 0.1757], ["Bi", "4e", 0, 0, 0.3606]]}}, "notes_on_the_results": {"notes": ["In a separate calculation of its elastic constants at 0 K, a strain lowered the structure's energy, so it came out mechanically unstable. These values are for it undistorted.", "Learned potentials relaxed some other structures of this formula and put them higher, and DFT didn't calculate them, so one may still be lower. The nearest is in space group C2/m, and is estimated to lie about 55 meV per atom higher.", "The relaxed crystal is itself among the listed phases, one built by analogy with a form of Zr₂Sb.", "No lower state came from starting with parallel or opposed spins. The first, coarse run had moments, which died in the relaxation."]}, "run_times": {"relaxation_and_ground_state": ["The learned potential PET-MAD, first guess at the structure, which DFT may not use (6 atoms): 13 s on 4 vCPUs (Intel Xeon).", "r²SCAN single point, 10 runs: from 7 s (6 atoms, 243 k-points, light settings) to 24 s (12 atoms, 144 k-points, spin-polarised, light settings) on 4 vCPUs, summing to 2.2 min.", "r²SCAN single point, 2 runs (12 atoms, 144 k-points, spin-polarised, light settings): 16 to 31 s each on 16 vCPUs (AMD EPYC).", "r²SCAN relaxation, 2 runs (6 atoms, 243 k-points, spin-polarised, 5 steps): 8 to 9 s each on 16 vCPUs (AMD EPYC).", "r²SCAN single point with band energies (6 atoms, 400 k-points, bands at 157 k-points): 19 s on 4 vCPUs (Intel Xeon).", "r²SCAN single point with density of states (6 atoms, 147 k-points, 1,176-point k-mesh for the density of states): 14 s on 4 vCPUs (AMD EPYC).", "r²SCAN+SOC single point with density of states (6 atoms, 147 k-points, 1,176-point k-mesh for the density of states): 12 s on 16 vCPUs (AMD EPYC).", "Together these used 32 vCPU-minutes."]}}